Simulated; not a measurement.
{"formula": "ZnBe2Se3", "space_group": "Cc", "property": "infrared spectrum", "method": {"name": "r²SCAN, from the harmonic vibrations at Γ and the Born charges", "program": "dft", "known_error": "In our tests of r²SCAN on 200 measured infrared and Raman lines of 41 crystals, half of the frequencies were within 1.6% and nine in ten within 7%, soft ones worst, but no intensity was compared with a measurement."}, "notes": ["By symmetry, the optical modes are 16A′ + 17A″, seen in both Raman and infrared spectra.", "Only a few kinds of bond are examined in naming a mode's motion, so it may also stretch others.", "The lines are at their harmonic, transverse frequencies. Stability away from Γ wasn't calculated. Intensities are areas, averaged over directions and for a mole of the formula as it's written. A relative one has the largest as 100. Brackets give the direction of the field that is absorbed. Only the main shares of the kinetic energy are given.", "The remaining notes are on the crystal's structure and ground state.", "The gap in r²SCAN is typically 20 to 30% too narrow, by our tests."], "values": {"infrared_active_lines": 33, "strongest_line_cm-1": 461, "its_intensity_km_per_mol": 546, "total_intensity_km_per_mol": 2398, "highest_polar_longitudinal_frequency_cm-1": 541, "lines": [{"frequency_cm-1": 78, "symmetry": "A″ (∥ b)", "relative_intensity": 0, "raman_active": true, "kinetic_energy": "Se 57%, Zn 41%"}, {"frequency_cm-1": 79, "symmetry": "A′ (⊥ b)", "relative_intensity": 0, "raman_active": true, "kinetic_energy": "Se 59%, Zn 38%"}, {"frequency_cm-1": 95, "symmetry": "A″ (∥ b)", "relative_intensity": 0, "raman_active": true, "kinetic_energy": "Se 56%, Zn 41%"}, {"frequency_cm-1": 105, "symmetry": "A′ (⊥ b)", "relative_intensity": 1, "raman_active": true, "kinetic_energy": "Se 64%, Zn 32%"}, {"frequency_cm-1": 121, "symmetry": "A′ (⊥ b)", "relative_intensity": 1, "raman_active": true, "kinetic_energy": "Se 69%, Zn 25%"}, {"frequency_cm-1": 124, "symmetry": "A″ (∥ b)", "relative_intensity": 1, "raman_active": true, "kinetic_energy": "Se 75%, Zn 20%"}, {"frequency_cm-1": 140, "symmetry": "A″ (∥ b)", "relative_intensity": 2, "raman_active": true, "kinetic_energy": "Se 64%, Zn 31%"}, {"frequency_cm-1": 145, "symmetry": "A′ (⊥ b)", "relative_intensity": 0, "raman_active": true, "kinetic_energy": "Se 73%, Zn 22%"}, {"frequency_cm-1": 157, "symmetry": "A′ (⊥ b)", "relative_intensity": 1, "raman_active": true, "kinetic_energy": "Se 79%, Zn 16%"}, {"frequency_cm-1": 162, "symmetry": "A″ (∥ b)", "relative_intensity": 0, "raman_active": true, "kinetic_energy": "Se 81%"}, {"frequency_cm-1": 188, "symmetry": "A″ (∥ b)", "relative_intensity": 0, "raman_active": true, "kinetic_energy": "Se 100%"}, {"frequency_cm-1": 189, "symmetry": "A′ (⊥ b)", "relative_intensity": 1, "raman_active": true, "kinetic_energy": "Se 93%"}, {"frequency_cm-1": 194, "symmetry": "A″ (∥ b)", "relative_intensity": 0, "raman_active": true, "kinetic_energy": "Se 95%"}, {"frequency_cm-1": 197, "symmetry": "A′ (⊥ b)", "relative_intensity": 0, "raman_active": true, "kinetic_energy": "Se 98%"}, {"frequency_cm-1": 205, "symmetry": "A″ (∥ b)", "relative_intensity": 0, "raman_active": true, "kinetic_energy": "Se 85%"}, {"frequency_cm-1": 221, "symmetry": "A′ (⊥ b)", "relative_intensity": 12, "raman_active": true, "kinetic_energy": "Se 50%, Zn 50%"}, {"frequency_cm-1": 226, "symmetry": "A″ (∥ b)", "relative_intensity": 0, "raman_active": true, "kinetic_energy": "Se 59%, Zn 40%"}, {"frequency_cm-1": 227, "symmetry": "A″ (∥ b)", "relative_intensity": 11, "raman_active": true, "kinetic_energy": "Se 62%, Zn 38%"}, {"frequency_cm-1": 229, "symmetry": "A′ (⊥ b)", "relative_intensity": 4, "raman_active": true, "kinetic_energy": "Se 65%, Zn 35%"}, {"frequency_cm-1": 230, "symmetry": "A′ (⊥ b)", "relative_intensity": 7, "raman_active": true, "kinetic_energy": "Se 66%, Zn 34%"}, {"frequency_cm-1": 233, "symmetry": "A″ (∥ b)", "relative_intensity": 0, "raman_active": true, "kinetic_energy": "Se 65%, Zn 35%"}, {"frequency_cm-1": 425, "symmetry": "A′ (⊥ b)", "relative_intensity": 30, "raman_active": true, "kinetic_energy": "Be 93%", "motion": "stretches Be–Se"}, {"frequency_cm-1": 431, "symmetry": "A″ (∥ b)", "relative_intensity": 2, "raman_active": true, "kinetic_energy": "Be 93%", "motion": "stretches Be–Se"}, {"frequency_cm-1": 443, "symmetry": "A′ (⊥ b)", "relative_intensity": 16, "raman_active": true, "kinetic_energy": "Be 93%", "motion": "stretches Be–Se"}, {"frequency_cm-1": 448, "symmetry": "A″ (∥ b)", "relative_intensity": 7, "raman_active": true, "kinetic_energy": "Be 95%", "motion": "stretches Be–Se"}, {"frequency_cm-1": 461, "symmetry": "A′ (⊥ b)", "relative_intensity": 100, "raman_active": true, "kinetic_energy": "Be 91%", "motion": "stretches Be–Se"}, {"frequency_cm-1": 473, "symmetry": "A″ (∥ b)", "relative_intensity": 58, "raman_active": true, "kinetic_energy": "Be 93%", "motion": "stretches Be–Se"}, {"frequency_cm-1": 476, "symmetry": "A′ (⊥ b)", "relative_intensity": 67, "raman_active": true, "kinetic_energy": "Be 92%", "motion": "stretches Be–Se"}, {"frequency_cm-1": 489, "symmetry": "A″ (∥ b)", "relative_intensity": 3, "raman_active": true, "kinetic_energy": "Be 97%", "motion": "stretches Be–Se"}, {"frequency_cm-1": 491, "symmetry": "A″ (∥ b)", "relative_intensity": 54, "raman_active": true, "kinetic_energy": "Be 96%", "motion": "stretches Be–Se"}, {"frequency_cm-1": 504, "symmetry": "A′ (⊥ b)", "relative_intensity": 33, "raman_active": true, "kinetic_energy": "Be 97%", "motion": "stretches Be–Se"}, {"frequency_cm-1": 511, "symmetry": "A′ (⊥ b)", "relative_intensity": 19, "raman_active": true, "kinetic_energy": "Be 97%", "motion": "stretches Be–Se"}, {"frequency_cm-1": 523, "symmetry": "A″ (∥ b)", "relative_intensity": 6, "raman_active": true, "kinetic_energy": "Be 99%", "motion": "stretches Be–Se"}]}, "structure": {"cell": {"a": 6.517, "b": 11.322, "c": 6.505, "beta": 109.1}, "sites": [["Zn", "4a", 0, 0.0863, 0], ["Be", "4a", 0.0002, 0.4167, 0.9986], ["Be", "4a", 0.498, 0.2457, 0.998], ["Se", "4a", 0.3606, 0.4049, 0.1066], ["Se", "4a", 0.3651, 0.2379, 0.6299], ["Se", "4a", 0.3952, 0.0817, 0.1318]], "relaxed_in": "r²SCAN", "starting_structure": "a calculated one from the Alexandria database"}, "ground_state": {"method": "r²SCAN", "program": "dft", "energy_above_hull_meV_per_atom": 14, "magnetic_order": "none"}, "notes_on_the_results": {"notes": ["The Born charges, as means over directions and each element's atoms, are 1.96 for Zn, 1.70 for Be and −1.78 for Se."]}, "run_times": {"this_property": ["r²SCAN DFPT Γ-point phonons, permittivity and Born charges with their ground state (12 atoms, 36 k-points, further k-points of its own for the field's response): 54 s on 16 vCPUs (AMD EPYC)."]}}